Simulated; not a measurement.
{"formula": "LaAlO3", "space_group": "R-3c", "property": "a dopant's or impurity's charge states, levels and formation energy", "of": {"defect": "Re on Al's site"}, "series": ["Guests on Al's site in LaAlO3 (R-3c)", "Re on Al's site in different crystals"], "results": {"r²SCAN": {"method": {"name": "r²SCAN supercell at one k-point, searched from several starting structures in PBEsol, corrected for its size, and set against HSE06's band edges, with the energies of the states that are stable or nearly so from a larger supercell of 200 atoms", "program": "VASP 6.6.1 for the supercells and the alignment of the band edges, and our DFT code for the host's permittivities, gap in HSE06 and competing phases, with our own scripts for the search, the relaxations and the size correction", "known_error": "As it's run here, against 33 measured levels of 4d and 5d metals on a site (21 in Si or Ge), this method was 0.18 eV off on average, or 14% of the gap (35% at worst), and mostly too high, where guessing mid-gap is 26% off. Any that it didn't find in the gap (5) count as at its edge. That passed our mark. The tests of the method as it's run here weren't blind: the calculation, and our rules for which values count, were refined after results on those cases had been seen, though nothing was fitted to them. Formation energies were checked only for 8 interstitial 3d metals in Si, and were 0.43 eV (16%) from measured ones on average, and mostly too low.", "formation_energies": "They are VASP's, all lowered by 0.38 eV, which is our DFT code's difference from it on single points at a charge of +1, each with its own elements. That is because VASP's PAW files here are lighter. At a charge of +4 the shifted energy still lies about 0.44 eV above our DFT code's. The codes' difference can change with the guest's valence and bonds, so at another charge most of that shift may not apply."}, "values": {"host_band_gap_in_HSE06_eV": 5.32, "stable_charges": [4, 3, 2, 1, 0, -1, -2], "transition_levels": [{"charges": "+4/+3", "above_valence_band_eV": 1.46, "below_conduction_band_eV": 3.85}, {"charges": "+3/+2", "above_valence_band_eV": 1.91, "below_conduction_band_eV": 3.41}, {"charges": "+2/+1", "above_valence_band_eV": 2.35, "below_conduction_band_eV": 2.97}, {"charges": "+1/0", "above_valence_band_eV": 4.17, "below_conduction_band_eV": 1.15}, {"charges": "0/-1", "above_valence_band_eV": 4.59, "below_conduction_band_eV": 0.72}, {"charges": "-1/-2", "above_valence_band_eV": 4.87, "below_conduction_band_eV": 0.45}], "formation_energy_with_fermi_level_at_valence_band_top_eV": {"+4": -7.3, "+3": -5.84, "+2": -3.93, "+1": -1.58, "0": 2.59, "-1": 7.19, "-2": 12.05}, "formation_energy_with_fermi_level_in_mid_gap_eV": 1.08, "growth_for_these_energies": {"favours_the_defect": "most", "chemical_potentials_from_elements_at_0_K_eV": {"Re": 0.0, "Al": -4.56}, "in_equilibrium_with": ["elemental Re", "solid La₄Re₆O₁₉ from the Materials Project", "solid La₂ReO₅ from the Materials Project"]}, "unpaired_electrons": {"+4": 0, "+3": 1, "+2": 2, "+1": 3, "0": 2, "-1": 1, "-2": 0}, "capture_of_a_carrier": {"charge_before": 2, "captures": "electron", "zero_phonon_line_eV": 2.97, "relaxation_energy_eV": 0.87, "mean_phonon_energy_meV": 86, "huang_rhys_factor": 10.1, "classical_barrier_to_nonradiative_capture_eV": 1.28, "emission_peak_if_radiative_eV": 2.1, "emission_width_at_300_K_eV": 0.67}}, "bader_charges": {"method": "Bader's partition of r²SCAN's density in our DFT code, on VASP's structures and spins, in units of e. They are usually much smaller than formal charges.", "by_the_cell's_charge": {"+4": {"guest": 3.06, "atom_that_it_replaces": 2.6, "nearest_neighbours": [{"element": "O", "count": 6, "mean_charge": -1.23, "in_the_perfect_crystal": -1.58}]}, "+3": {"guest": 2.82, "atom_that_it_replaces": 2.6, "nearest_neighbours": [{"element": "O", "count": 6, "mean_charge": -1.3, "in_the_perfect_crystal": -1.58}]}, "+2": {"guest": 2.54, "atom_that_it_replaces": 2.6, "nearest_neighbours": [{"element": "O", "count": 6, "mean_charge": -1.36, "in_the_perfect_crystal": -1.58}]}, "+1": {"guest": 2.22, "atom_that_it_replaces": 2.6, "nearest_neighbours": [{"element": "O", "count": 6, "mean_charge": -1.41, "in_the_perfect_crystal": -1.58}]}, "0": {"guest": 1.84, "atom_that_it_replaces": 2.6, "nearest_neighbours": [{"element": "O", "count": 6, "mean_charge": -1.43, "in_the_perfect_crystal": -1.58}]}, "−1": {"guest": 1.47, "atom_that_it_replaces": 2.6, "nearest_neighbours": [{"element": "O", "count": 6, "mean_charge": -1.45, "in_the_perfect_crystal": -1.58}]}, "−2": {"guest": 1.12, "atom_that_it_replaces": 2.6, "nearest_neighbours": [{"element": "O", "count": 6, "mean_charge": -1.46, "in_the_perfect_crystal": -1.58}]}}}, "second_code": {"method": "Our DFT code repeated the stable states in r²SCAN as single points on VASP's structures and spins, with its own PAW files and its own energies of the elements. It then searched each for a lower electronic state, with the spin free and the atoms held. The structures, the band edges, any change in a larger supercell and any hydrogen-like estimate are taken from the first calculation, so those aren't checked.", "levels_above_valence_band": {"(+4/+3)": {"VASP_eV": 1.46, "dft_eV": 1.62, "difference_as_percent_of_the_gap": 2.9}, "(+3/+2)": {"VASP_eV": 1.91, "dft_eV": 2.06, "difference_as_percent_of_the_gap": 2.8}, "(+2/+1)": {"VASP_eV": 2.35, "dft_eV": 2.49, "difference_as_percent_of_the_gap": 2.6}, "(+1/0)": {"VASP_eV": 4.17, "dft_eV": 4.26, "difference_as_percent_of_the_gap": 1.7}, "(0/−1)": {"VASP_eV": 4.59, "dft_eV": 4.66, "difference_as_percent_of_the_gap": 1.2}, "(−1/−2)": {"VASP_eV": 4.87, "dft_eV": 4.91, "difference_as_percent_of_the_gap": 0.8}}, "formation_energy_from_the_elements_in_mid_gap": {"VASP_eV": 6.02, "dft_eV": 5.64, "difference_as_percent": -6.2}, "search_by_charge": {"+4": "It found no state more than 0.05 eV lower.", "+3": "It found no state more than 0.05 eV lower.", "+2": "It found no state more than 0.05 eV lower.", "+1": "It found no state more than 0.05 eV lower.", "0": "It found no state more than 0.05 eV lower.", "−1": "It found no state more than 0.05 eV lower.", "−2": "It found no state more than 0.05 eV lower."}}, "g0w0": {"method": "Our DFT code ran G₀W₀ from r²SCAN, without spin–orbit coupling, on the host's own cell, with a k-mesh of 3×3×3, and on the defect's closed shells, with the supercell's 80 sites and one k-point. A closed shell's quasiparticle gives the level with the atoms held, and our own code corrects that for the cell's size, taking its charge as a point. VASP's energy of the relaxation that follows is added where an electron leaves, and subtracted where one arrives. A level that takes several electrons at once is the mean of its steps. These levels weren't converged in the cell's size or checked against measurements, and a d or f level can depend strongly on the functional from which G₀W₀ starts.", "host's_gap_eV": 5.89, "levels": {"(+4/+3)": {"r²SCAN's_level_as_percent_of_HSE06's_gap": 28, "G₀W₀'s_level_above_its_valence_band_eV": 1.45, "as_percent_of_its_gap": 25, "steps": [{"from_charge": 4, "to_charge": 3, "G₀W₀'s_level_with_the_atoms_held_eV": 2.23, "r²SCAN's_relaxation_energy_eV": 0.78}]}, "(−1/−2)": {"r²SCAN's_level_as_percent_of_HSE06's_gap": 92, "G₀W₀'s_level_above_its_valence_band_eV": 5.25, "as_percent_of_its_gap": 89, "steps": [{"from_charge": -2, "to_charge": -1, "G₀W₀'s_level_with_the_atoms_held_eV": 4.54, "r²SCAN's_relaxation_energy_eV": 0.8, "change_in_a_larger_supercell_eV": -0.1}]}}}}, "HSE06": {"method": {"name": "HSE06 supercell at one k-point, with the atoms relaxed from where r²SCAN left them after a search in PBEsol, and corrected for its size, with r²SCAN's changes of energy in a larger supercell of 200 atoms", "program": "Our DFT code, after the semilocal runs in VASP 6.6.1, with our own scripts for the search, the relaxations and the size correction", "known_error": "As it's run here, against 33 measured levels of 4d and 5d metals on a site (21 in Si or Ge), this method was 0.12 eV off on average, or 10% of the gap (32% at worst), and mostly too high, where guessing mid-gap is 26% off. Any that it didn't find in the gap (6) count as at its edge. That passed our mark. The tests of the method as it's run here weren't blind: the calculation, and our rules for which values count, were refined after results on those cases had been seen, though nothing was fitted to them."}, "values": {"host_band_gap_eV": 5.48, "stable_charges": [4, 3, 2, 1, 0, -1, -2], "transition_levels": [{"charges": "+4/+3", "above_valence_band_eV": 1.33, "below_conduction_band_eV": 4.15}, {"charges": "+3/+2", "above_valence_band_eV": 1.84, "below_conduction_band_eV": 3.64}, {"charges": "+2/+1", "above_valence_band_eV": 2.33, "below_conduction_band_eV": 3.15}, {"charges": "+1/0", "above_valence_band_eV": 4.27, "below_conduction_band_eV": 1.21}, {"charges": "0/-1", "above_valence_band_eV": 4.73, "below_conduction_band_eV": 0.75}, {"charges": "-1/-2", "above_valence_band_eV": 5.02, "below_conduction_band_eV": 0.46}], "capture_of_a_carrier": {"charge_before": 2, "captures": "electron", "zero_phonon_line_eV": 3.15, "relaxation_energy_eV": 0.99, "mean_phonon_energy_meV": 91, "huang_rhys_factor": 10.9, "classical_barrier_to_nonradiative_capture_eV": 1.17, "emission_peak_if_radiative_eV": 2.15, "emission_width_at_300_K_eV": 0.73}}}, "DD-RSH-CAM": {"method": {"name": "DD-RSH-CAM supercell at one k-point, with the atoms relaxed from where r²SCAN left them after a search in PBEsol, and corrected for its size, with r²SCAN's changes of energy in a larger supercell of 200 atoms", "program": "Our DFT code, after the semilocal runs in VASP 6.6.1, with our own scripts for the search, the relaxations and the size correction", "known_error": "As it's run here, against 31 measured levels of 4d and 5d metals on a site (21 in Si or Ge), this method was 0.17 eV off on average, or 13% of the gap (32% at worst), and mostly too high, where guessing mid-gap is 25% off. Any that it didn't find in the gap (6) count as at its edge. That passed our mark. It gave no value for 2 more. The tests of the method as it's run here weren't blind: the calculation, and our rules for which values count, were refined after results on those cases had been seen, though nothing was fitted to them."}, "values": {"host_band_gap_eV": 6.42, "stable_charges": [4, 3, 2, 1, 0, -1, -2], "transition_levels": [{"charges": "+4/+3", "above_valence_band_eV": 1.8, "below_conduction_band_eV": 4.62}, {"charges": "+3/+2", "above_valence_band_eV": 2.27, "below_conduction_band_eV": 4.15}, {"charges": "+2/+1", "above_valence_band_eV": 2.76, "below_conduction_band_eV": 3.66}, {"charges": "+1/0", "above_valence_band_eV": 5.05, "below_conduction_band_eV": 1.37}, {"charges": "0/-1", "above_valence_band_eV": 5.54, "below_conduction_band_eV": 0.88}, {"charges": "-1/-2", "above_valence_band_eV": 5.87, "below_conduction_band_eV": 0.54}], "capture_of_a_carrier": {"charge_before": 2, "captures": "electron", "zero_phonon_line_eV": 3.66, "relaxation_energy_eV": 1.07, "mean_phonon_energy_meV": 94, "huang_rhys_factor": 11.3, "classical_barrier_to_nonradiative_capture_eV": 1.58, "emission_peak_if_radiative_eV": 2.6, "emission_width_at_300_K_eV": 0.77}}}}, "agreement": "The functionals r²SCAN, HSE06 and DD-RSH-CAM agree that this defect can turn positive (a donor level) or negative (an acceptor level), and that it is stable at a charge of +4, +3, +2, +1, 0, −1 and −2. A level counts here however deep it is, and needn't dope the crystal. Of the levels that can be compared, (+4/+3) differs most: r²SCAN, HSE06 and DD-RSH-CAM put it 27%, 24% and 28% of the way up their gaps, and differ by 4% of the gap. These results aren't independent: the hybrids start from r²SCAN's structures and spins, or from each other's, and try no other charge, and r²SCAN takes HSE06's band edges.", "formation_energy_from_the_elements_in_mid_gap": {"about": "The guest comes from its element at 0 K, and any atom that it replaces returns to its own, so no compound limits their chemical potentials. The Fermi level is in the middle of HSE06's gap, and each method has its own lowest charge there. The elements have r²SCAN's structures and magnetic orders in each method, but for weak moments and moves worth under 0.05 eV, and any change that r²SCAN found in a larger supercell is added in each. Unless it's noted otherwise, the r²SCAN and rev-vdW-DF2 values are VASP's, shifted by our DFT code's difference from it on single points in r²SCAN. The HSE06 value comes from the same code and supercells as its levels, with no dispersion forces. The rev-vdW-DF2 value comes from single points in VASP on r²SCAN's structures and spins, at each charge within 0.5 eV of the lowest in r²SCAN. HSE06's and rev-vdW-DF2's formation energies haven't been checked against measurements. HSE06's value rests on elemental Re, and a hybrid is poorly suited to a metal with partly filled d bands. The shift of VASP's values is 0.38 eV downwards.", "r²SCAN": {"program": "VASP, shifted towards our DFT code", "charge": 1, "energy_eV": 5.64}, "HSE06": {"program": "our DFT code", "charge": 1, "energy_eV": 5.4, "by_charge_with_fermi_level_at_valence_band_top_eV": {"+4": -2.85, "+3": -1.52, "+2": 0.32, "+1": 2.66, "0": 6.92, "−1": 11.66, "−2": 16.68}}, "rev-vdW-DF2": {"program": "VASP, shifted towards our DFT code", "charge": 1, "energy_eV": 5.97}, "agreement": {"on_the_sign": "they agree", "spread_eV": 0.57, "spread_as_percent_of_the_mean_size": 10}}, "explaining_quantities": {"about": "These are for the first supercell, and the charges that came out stable, except those whose energy is only an estimate. Each functional relaxes from the last one's structure, and stops once it's predicted to gain under 8 meV more (16 in r²SCAN, after its first step), so distances may be a few hundredths of an Å off its own minimum, or still the last one's. One k-point can split bonds that should be equal, by as much as 6% for a soft centre in a narrow gap, and so a splitting of that size doesn't show a real distortion. A guest's move off its site may be false too. Orbitals are Kohn–Sham ones at the supercell's one k-point, which misses the band edges, and count from that functional's own valence-band top with no correction for the cell's charge, so they aren't transition levels. The nearest atoms needn't all be bonded.", "host_band_edges_on_r²SCAN's_structure_with_the_mean_potentials_aligned": {"r²SCAN": {"valence_band_top_eV": 0.0, "conduction_band_bottom_eV": 4.39}, "HSE06": {"valence_band_top_eV": -0.78, "conduction_band_bottom_eV": 4.54}}, "host_static_permittivity_in_r²SCAN_principal_values": [26.1, 26.1, 29.2], "r²SCAN": {"moments_and_shares": "within VASP's atomic spheres", "nearest_atoms_of_the_replaced_atom_Å": {"O": [1.9, 1.9, 1.9, 1.9, 1.9, 1.9]}, "by_charge": {"+4": {"nearest_atoms_Å": {"O": [1.87, 1.88, 1.88, 1.87, 1.88, 1.88]}, "guest_off_its_site_Å": 0.0, "largest_move_of_a_host_atom_Å": 0.18, "the_cell's_moment_μB": 0, "highest_filled_orbital": {"eV": -0.12, "percent_on_the_guest": 0}, "lowest_empty_orbital": {"eV": 1.26, "percent_on_the_guest": 62}}, "+3": {"nearest_atoms_Å": {"O": [1.88, 1.88, 1.93, 1.93, 1.93, 1.93]}, "guest_off_its_site_Å": 0.0, "largest_move_of_a_host_atom_Å": 0.15, "the_cell's_moment_μB": 1, "moment_on_the_guest_μB": 0.74, "highest_filled_orbital": {"eV": 1.07, "percent_on_the_guest": 60}, "lowest_empty_orbital": {"eV": 1.58, "percent_on_the_guest": 64}}, "+2": {"nearest_atoms_Å": {"O": [1.93, 1.93, 1.94, 1.94, 1.98, 1.99]}, "guest_off_its_site_Å": 0.0, "largest_move_of_a_host_atom_Å": 0.13, "the_cell's_moment_μB": 2, "moment_on_the_guest_μB": 1.51, "highest_filled_orbital": {"eV": 1.35, "percent_on_the_guest": 62}, "lowest_empty_orbital": {"eV": 1.86, "percent_on_the_guest": 66}}, "+1": {"nearest_atoms_Å": {"O": [1.99, 1.99, 2.0, 2.0, 2.0, 2.0]}, "guest_off_its_site_Å": 0.0, "largest_move_of_a_host_atom_Å": 0.14, "the_cell's_moment_μB": 3, "moment_on_the_guest_μB": 2.3, "highest_filled_orbital": {"eV": 1.69, "percent_on_the_guest": 65}, "lowest_empty_orbital": {"eV": 3.71, "percent_on_the_guest": 68}}, "0": {"nearest_atoms_Å": {"O": [2.03, 2.03, 2.03, 2.03, 2.03, 2.03]}, "guest_off_its_site_Å": 0.0, "largest_move_of_a_host_atom_Å": 0.19, "the_cell's_moment_μB": 2, "moment_on_the_guest_μB": 1.6, "highest_filled_orbital": {"eV": 3.18, "percent_on_the_guest": 68}, "lowest_empty_orbital": {"eV": 4.06, "percent_on_the_guest": 67}}, "-1": {"nearest_atoms_Å": {"O": [2.05, 2.05, 2.07, 2.07, 2.08, 2.08]}, "guest_off_its_site_Å": 0.0, "largest_move_of_a_host_atom_Å": 0.25, "the_cell's_moment_μB": 1, "moment_on_the_guest_μB": 0.84, "highest_filled_orbital": {"eV": 3.56, "percent_on_the_guest": 69}, "lowest_empty_orbital": {"eV": 4.33, "percent_on_the_guest": 65}}, "-2": {"nearest_atoms_Å": {"O": [2.1, 2.1, 2.1, 2.1, 2.1, 2.1]}, "guest_off_its_site_Å": 0.01, "largest_move_of_a_host_atom_Å": 0.27, "the_cell's_moment_μB": 0, "highest_filled_orbital": {"eV": 3.74, "percent_on_the_guest": 69}, "lowest_empty_orbital": {"eV": 4.86, "percent_on_the_guest": 0}}}}, "HSE06": {"moments_and_shares": "Hirshfeld's and Voronoi's, in our DFT code", "nearest_atoms_of_the_replaced_atom_Å": {"O": [1.9, 1.9, 1.91, 1.91, 1.91, 1.91]}, "by_charge": {"+4": {"nearest_atoms_Å": {"O": [1.85, 1.85, 1.85, 1.85, 1.85, 1.85]}, "guest_off_its_site_Å": 0.0, "largest_move_of_a_host_atom_Å": 0.18, "the_cell's_moment_μB": 0, "highest_filled_orbital": {"eV": -0.11, "percent_on_the_guest": 0}, "lowest_empty_orbital": {"eV": 2.54, "percent_on_the_guest": 50}}, "+3": {"nearest_atoms_Å": {"O": [1.85, 1.85, 1.91, 1.91, 1.91, 1.91]}, "guest_off_its_site_Å": 0.0, "largest_move_of_a_host_atom_Å": 0.15, "the_cell's_moment_μB": 1, "moment_on_the_guest_μB": 0.66, "highest_filled_orbital": {"eV": 1.15, "percent_on_the_guest": 46}, "lowest_empty_orbital": {"eV": 2.94, "percent_on_the_guest": 51}}, "+2": {"nearest_atoms_Å": {"O": [1.91, 1.92, 1.92, 1.91, 1.97, 1.97]}, "guest_off_its_site_Å": 0.0, "largest_move_of_a_host_atom_Å": 0.12, "the_cell's_moment_μB": 2, "moment_on_the_guest_μB": 1.36, "highest_filled_orbital": {"eV": 1.5, "percent_on_the_guest": 49}, "lowest_empty_orbital": {"eV": 3.28, "percent_on_the_guest": 53}}, "+1": {"nearest_atoms_Å": {"O": [1.98, 1.98, 1.98, 1.98, 1.98, 1.98]}, "guest_off_its_site_Å": 0.0, "largest_move_of_a_host_atom_Å": 0.13, "the_cell's_moment_μB": 3, "moment_on_the_guest_μB": 2.08, "highest_filled_orbital": {"eV": 1.87, "percent_on_the_guest": 52}, "lowest_empty_orbital": {"eV": 5.14, "percent_on_the_guest": 53}}, "0": {"nearest_atoms_Å": {"O": [2.02, 2.02, 2.02, 2.02, 2.03, 2.03]}, "guest_off_its_site_Å": 0.0, "largest_move_of_a_host_atom_Å": 0.18, "the_cell's_moment_μB": 2, "moment_on_the_guest_μB": 1.44, "highest_filled_orbital": {"eV": 3.53, "percent_on_the_guest": 55}, "lowest_empty_orbital": {"eV": 5.52, "percent_on_the_guest": 52}}, "-1": {"nearest_atoms_Å": {"O": [2.05, 2.05, 2.07, 2.07, 2.08, 2.08]}, "guest_off_its_site_Å": 0.0, "largest_move_of_a_host_atom_Å": 0.25, "the_cell's_moment_μB": 1, "moment_on_the_guest_μB": 0.74, "highest_filled_orbital": {"eV": 3.92, "percent_on_the_guest": 57}, "lowest_empty_orbital": {"eV": 5.8, "percent_on_the_guest": 50}}, "-2": {"nearest_atoms_Å": {"O": [2.11, 2.11, 2.11, 2.11, 2.12, 2.12]}, "guest_off_its_site_Å": 0.01, "largest_move_of_a_host_atom_Å": 0.28, "the_cell's_moment_μB": 0, "highest_filled_orbital": {"eV": 4.09, "percent_on_the_guest": 57}, "lowest_empty_orbital": {"eV": 6.02, "percent_on_the_guest": 0}}}}, "DD-RSH-CAM": {"moments_and_shares": "Hirshfeld's and Voronoi's, in our DFT code", "nearest_atoms_of_the_replaced_atom_Å": {"O": [1.9, 1.9, 1.9, 1.9, 1.91, 1.91]}, "by_charge": {"+4": {"nearest_atoms_Å": {"O": [1.84, 1.84, 1.84, 1.84, 1.84, 1.84]}, "guest_off_its_site_Å": 0.0, "largest_move_of_a_host_atom_Å": 0.18, "the_cell's_moment_μB": 0, "highest_filled_orbital": {"eV": -0.11, "percent_on_the_guest": 0}, "lowest_empty_orbital": {"eV": 3.59, "percent_on_the_guest": 50}}, "+3": {"nearest_atoms_Å": {"O": [1.83, 1.83, 1.9, 1.9, 1.91, 1.91]}, "guest_off_its_site_Å": 0.0, "largest_move_of_a_host_atom_Å": 0.15, "the_cell's_moment_μB": 1, "moment_on_the_guest_μB": 0.69, "highest_filled_orbital": {"eV": 0.99, "percent_on_the_guest": 45}, "lowest_empty_orbital": {"eV": 3.96, "percent_on_the_guest": 52}}, "+2": {"nearest_atoms_Å": {"O": [1.91, 1.91, 1.91, 1.91, 1.97, 1.97]}, "guest_off_its_site_Å": 0.0, "largest_move_of_a_host_atom_Å": 0.12, "the_cell's_moment_μB": 2, "moment_on_the_guest_μB": 1.4, "highest_filled_orbital": {"eV": 1.34, "percent_on_the_guest": 48}, "lowest_empty_orbital": {"eV": 4.29, "percent_on_the_guest": 54}}, "+1": {"nearest_atoms_Å": {"O": [1.98, 1.98, 1.98, 1.98, 1.98, 1.98]}, "guest_off_its_site_Å": 0.0, "largest_move_of_a_host_atom_Å": 0.13, "the_cell's_moment_μB": 3, "moment_on_the_guest_μB": 2.15, "highest_filled_orbital": {"eV": 1.74, "percent_on_the_guest": 51}, "lowest_empty_orbital": {"eV": 6.44, "percent_on_the_guest": 52}}, "0": {"nearest_atoms_Å": {"O": [2.02, 2.02, 2.03, 2.03, 2.03, 2.03]}, "guest_off_its_site_Å": 0.0, "largest_move_of_a_host_atom_Å": 0.18, "the_cell's_moment_μB": 2, "moment_on_the_guest_μB": 1.49, "highest_filled_orbital": {"eV": 3.77, "percent_on_the_guest": 57}, "lowest_empty_orbital": {"eV": 6.83, "percent_on_the_guest": 50}}, "-1": {"nearest_atoms_Å": {"O": [2.06, 2.06, 2.08, 2.08, 2.09, 2.09]}, "guest_off_its_site_Å": 0.0, "largest_move_of_a_host_atom_Å": 0.26, "the_cell's_moment_μB": 1, "moment_on_the_guest_μB": 0.77, "highest_filled_orbital": {"eV": 4.15, "percent_on_the_guest": 59}, "lowest_empty_orbital": {"eV": 7.04, "percent_on_the_guest": 7}}, "-2": {"nearest_atoms_Å": {"O": [2.13, 2.12, 2.13, 2.13, 2.13, 2.13]}, "guest_off_its_site_Å": 0.01, "largest_move_of_a_host_atom_Å": 0.29, "the_cell's_moment_μB": 0, "highest_filled_orbital": {"eV": 4.4, "percent_on_the_guest": 60}, "lowest_empty_orbital": {"eV": 7.07, "percent_on_the_guest": 0}}}}}, "structure": {"host": {"relaxed_in": "r²SCAN", "relaxed_by": "our DFT code", "cell": {"a": 5.369, "c": 13.111}, "sites": [["La", "6a", 0, 0, 0.25], ["Al", "6b", 0, 0, 0], ["O", "18e", 0.47, 0, 0.25]], "starting_structure": "a measured one from the Crystallography Open Database"}, "defect_in_r²SCAN": {"supercell_vectors_Å": [[-5.369, 3.1, 8.74], [-5.369, -3.1, -8.74], [0.0, -6.199, 8.74]], "the_16_nearest_atoms_from_the_guest_by_charge_Å": {"+4": [["O", -1.23, 0.91, -1.08], ["O", 1.41, 0.59, -1.09], ["O", -1.41, -0.59, 1.09], ["O", 1.24, -0.91, 1.07], ["O", 0.19, 1.53, 1.07], ["O", -0.19, -1.53, -1.07], ["La", 0.0, 0.0, 3.42], ["La", 0.0, 0.0, -3.43], ["La", -2.81, 1.64, 1.14], ["La", 0.02, 3.26, -1.14], ["La", -2.83, -1.61, -1.14], ["La", -0.01, -3.26, 1.15], ["La", 2.84, 1.61, 1.14], ["La", 2.82, -1.64, -1.14], ["Al", -2.73, 1.58, -2.22], ["Al", 0.0, 3.16, 2.22]], "+3": [["O", 1.4, 0.57, -1.11], ["O", -1.4, -0.57, 1.11], ["O", -0.22, -1.56, -1.11], ["O", 0.22, 1.56, 1.11], ["O", -1.26, 0.97, -1.09], ["O", 1.26, -0.97, 1.09], ["La", 0.01, 0.01, 3.4], ["La", -0.01, -0.01, -3.4], ["La", 0.0, -3.23, 1.13], ["La", 0.0, 3.24, -1.13], ["La", 2.81, 1.6, 1.14], ["La", -2.81, -1.6, -1.15], ["La", 2.8, -1.64, -1.12], ["La", -2.8, 1.64, 1.13], ["Al", 0.0, 3.14, 2.22], ["Al", 2.72, -1.58, 2.22]], "+2": [["O", -1.26, 0.98, -1.09], ["O", 1.26, -0.97, 1.09], ["O", 1.46, 0.56, -1.15], ["O", -1.45, -0.55, 1.16], ["O", -0.25, -1.61, -1.13], ["O", 0.26, 1.61, 1.14], ["La", 0.0, -0.02, -3.36], ["La", -0.01, 0.02, 3.37], ["La", -2.77, -1.6, -1.13], ["La", -0.01, -3.21, 1.11], ["La", 0.01, 3.21, -1.11], ["La", 2.78, 1.6, 1.13], ["La", 2.77, -1.63, -1.13], ["La", -2.77, 1.63, 1.13], ["Al", -2.72, -1.56, 2.21], ["Al", -2.72, 1.57, -2.21]], "+1": [["O", -1.28, 1.03, -1.13], ["O", 1.28, -1.03, 1.13], ["O", 1.51, 0.56, -1.17], ["O", -1.51, -0.56, 1.17], ["O", -0.28, -1.63, -1.12], ["O", 0.28, 1.63, 1.12], ["La", 0.0, 0.0, -3.32], ["La", 0.0, 0.0, 3.33], ["La", -2.76, -1.58, -1.11], ["La", 2.75, -1.6, -1.1], ["La", -2.75, 1.6, 1.1], ["La", 2.76, 1.58, 1.11], ["La", -0.01, -3.18, 1.11], ["La", 0.01, 3.18, -1.11], ["Al", -2.72, -1.56, 2.21], ["Al", 0.01, 3.13, 2.21]], "0": [["O", -1.32, 1.09, -1.09], ["O", 1.32, -1.09, 1.09], ["O", -1.6, -0.57, 1.12], ["O", 1.6, 0.57, -1.12], ["O", -0.29, -1.69, -1.09], ["O", 0.3, 1.69, 1.09], ["La", 0.01, 0.0, -3.19], ["La", -0.01, 0.01, 3.19], ["La", -2.75, -1.57, -1.09], ["La", -0.01, -3.17, 1.09], ["La", 0.01, 3.17, -1.09], ["La", 2.74, -1.6, -1.09], ["La", 2.75, 1.57, 1.09], ["La", -2.74, 1.6, 1.09], ["Al", -2.72, -1.56, 2.2], ["Al", 2.72, -1.58, 2.2]], "-1": [["O", 1.6, 0.56, -1.16], ["O", -1.6, -0.56, 1.16], ["O", -1.33, 1.16, -1.09], ["O", 1.33, -1.16, 1.09], ["O", -0.24, -1.74, -1.11], ["O", 0.24, 1.74, 1.11], ["La", 0.02, -0.01, -3.15], ["La", -0.02, 0.01, 3.15], ["La", -2.66, -1.53, -1.06], ["La", 2.66, 1.53, 1.06], ["La", 2.72, -1.6, -1.08], ["La", -2.72, 1.6, 1.08], ["La", -0.01, 3.16, -1.08], ["La", 0.01, -3.16, 1.08], ["Al", -2.73, -1.56, 2.21], ["Al", 2.72, -1.59, 2.2]], "-2": [["O", -1.67, -0.55, 1.14], ["O", 1.66, 0.56, -1.16], ["O", -0.29, -1.71, -1.19], ["O", -1.36, 1.15, -1.11], ["O", 1.38, -1.16, 1.09], ["O", 0.3, 1.73, 1.16], ["La", -0.01, 0.02, 3.08], ["La", 0.02, -0.02, -3.12], ["La", -2.66, -1.52, -1.04], ["La", 2.66, 1.53, 1.03], ["La", 0.0, -3.09, 1.04], ["La", 0.0, 3.09, -1.06], ["La", -2.68, 1.57, 1.04], ["La", 2.68, -1.56, -1.06], ["Al", -2.73, -1.56, 2.2], ["Al", 2.73, -1.58, 2.2]]}}}, "notes": {"on all the methods": ["Charges from +4 to −2 were calculated, in a supercell of 80 atoms whose images lie 10.7 Å apart. There, at one mean-value k-point, away from Γ, VASP relaxed 68 defect structures with PBEsol, and then, with r²SCAN, the best at each charge that the defect held. A relaxation stops, often at its first step in the second functional, once it is predicted to gain under 4 meV more in the first or 8 meV in the second (16 after its first step), and that gain is counted. One that runs out of steps may have up to 50 meV left. The size correction (after Kumagai and Oba) uses a static permittivity of 26 to 29 by axis. Of the structures in PBEsol, 44 began from random distortions, at charges of +4, +3, +2, +1, 0, −1 and −2. Where PBEsol left other forms near the best there, the lowest few were relaxed in r²SCAN too. That stage found no clearly lower state that is counted. Since the first supercell's size can decide between close structures, four more of them, at charges of +4, +2 and −2, were relaxed in r²SCAN in a larger one too. No clearly lower state came of that.", "Only the nearest neighbours are listed, so longer bonds may be left out.", "Every value leaves out spin–orbit coupling, which in r²SCAN hardly changes the host's gap. It is strong in the 5d shell of Re, so any level or spin that involves that shell is less sure.", "The host was relaxed with its symmetry kept. On a coarser k-mesh that both codes took, VASP's gap with the supercell's PAW files differs from our DFT code's in HSE06 by +0.005 eV (+0.1%), and in DD-RSH-CAM by +0.012 eV (+0.2%).", "DD-RSH-CAM's share of exact exchange comes from the electronic permittivity in r²SCAN, and wasn't made self-consistent. Fitted to the screening in the random-phase approximation on r²SCAN's bands, its inverse range is 1.53 Å⁻¹.", "The search can still miss a lower structure. In 91 settled defects of a random sample, twelve further random starting structures at each charge that they held lowered the least energy at some Fermi level by over 0.1 eV in 11, in r²SCAN's first supercell. The median of those falls was 0.4 eV (17% of the gap), and the largest 1.9 eV. Counting unstable charges too, 27 of 424 states fell by over 0.1 eV. This record's values include no such further random structures.", "To scale any error here, 0.1 eV is 1.9% of this crystal's gap in HSE06. The tests and other runs of ours that the methods' notes cite mostly used earlier builds of the programs."], "on r²SCAN": ["Aligned by the mean electrostatic potential, HSE06's valence-band top lies 0.78 eV below r²SCAN's, and its conduction-band bottom 0.14 eV above r²SCAN's, whose gap is 4.39 eV with the supercell's settings. Unless it is said below, a deep level stays put while those edges move, so its depth changes by that edge's shift.", "With r²SCAN, VASP also relaxed the states that are stable or nearly so in a larger supercell, of 200 atoms whose images lie 14.2 Å apart, and corrected them likewise. That changed their energies by +0.05 eV at +4, +0.05 eV at +3, +0.03 eV at +2, +0.01 eV at +1, −0.01 eV at 0, −0.06 eV at −1 and −0.16 eV at −2. The results include those changes, while the structures and the relaxation that follows a capture are the first cell's. Any other charge takes the change of the nearest one that was repeated. Counting from the valence-band top, the first cell alone gave (+4/+3) at 1.47 eV; (+3/+2) at 1.93 eV; (+2/+1) at 2.37 eV; (+1/0) at 4.19 eV; (0/−1) at 4.65 eV; (−1/−2) at 4.97 eV. A still larger cell might move (−1/−2) by up to as much again, either way.", "At a charge of +4, it has 6 O at 1.88 Å, where Al had 6 O at 1.90 Å. At a charge of +3, with one unpaired electron and 71% of the atoms' spin on one Re, it has 6 O at 1.88 to 1.93 Å, where Al had 6 O at 1.90 Å. At a charge of +2, with two unpaired electrons and 77% of the atoms' spin on one Re, it has 6 O at 1.93 to 1.99 Å, where Al had 6 O at 1.90 Å. At a charge of +1, with three unpaired electrons and 80% of the atoms' spin on one Re, it has 6 O at 2.00 Å, where Al had 6 O at 1.90 Å. At a charge of 0, with two unpaired electrons and 81% of the atoms' spin on one Re, it has 6 O at 2.03 Å, where Al had 6 O at 1.90 Å.", "At a charge of +2 the defect can capture an electron from the conduction-band bottom, which frees 2.97 eV. The atoms then move, by 1.5 amu^½ Å in mass-weighted distance, and give 0.87 eV to phonons, so the emission peaks at 2.10 eV. Of that relaxation, 0.40 eV is the correction for the cell's size, mostly for the ions' polarisation beyond it. The motion and its forces are only those within the cell. By the forces that set off that motion, the phonons' mean energy is 86 meV, and so the Huang–Rhys factor is 10. That makes the band 0.64 eV wide at half its height in the cold, and 0.67 eV at 300 K. The two states' parabolas cross 1.3 eV up, which is the classical barrier to capture without light. Any error in HSE06's gap passes into these energies. Stiff modes rule the phonons' mean energy, so the Huang–Rhys factor is a lower bound. This isn't the light of a transition within Re's own d or f shells, which wasn't calculated. In our tests of an earlier version of this method in GaN, emission peaks were 0.15 to 0.9 eV too low, or 4 to 26% of its gap.", "Where Re has a partly filled d or f shell, its levels are less sure, since r²SCAN misplaces such a shell. Much of the conduction-band bottom lies on La, whose 4f levels r²SCAN misplaces, so the defect's levels are less sure than usual.", "O₂ is taken as no richer than at 1000 K and 1 bar, and all else is at 0 K. With the Fermi level less than 1.96 eV above the valence-band top its energy is below zero, so it would form until it had pushed the Fermi level back.", "Its structure at a charge of −1 and −2 isn't described here, and may differ by bonds that are broken or made. HSE06 often makes so wide a gap too narrow, by a few tenths of an eV or, in the widest, by over 2 eV, so levels may lie further from one edge or both than is given, and one just inside the true gap may be missed. The edges' error also passes into the formation energies of charged states, and of those with a shallow or localised carrier.", "The chemical potentials rest on energies at 0 K in r²SCAN, by our DFT code, of the elements, the host and any competing phases, each relaxed within its symmetry and searched for lower magnetic states in small cells. Those phases were picked from lists of known and predicted crystals by earlier calculations and learned potentials' estimates, so one may have been missed. Unmeasured cells that seem to be only the host with a little of the guest weren't counted."], "on HSE06": ["Our DFT code then relaxed the perfect cell and seven of the defect's structures in HSE06, on the same lattice. The perfect cell's atoms moved by up to 0.03 Å, which gained 0.03 eV, and the defect's structures were given the same moves beforehand. The valence-band top and the gap of 5.48 eV are HSE06's by our DFT code for the crystal's own cell, whose atoms were relaxed likewise, but on a k-mesh and with its symmetry kept. That widened the gap by 0.16 eV.", "At each structure's end our DFT code searched for a lower electronic state, with the net spin free. The atoms were held in that search, so it can miss a state that is lower only once they have moved. For the states that count it found none more than 0.03 eV lower.", "With r²SCAN, VASP also relaxed the states that are stable or nearly so in a larger supercell, of 200 atoms whose images lie 14.2 Å apart, and corrected them likewise. That changed their energies by +0.05 eV at +4, +0.05 eV at +3, +0.03 eV at +2, +0.01 eV at +1, −0.01 eV at 0, −0.06 eV at −1 and −0.16 eV at −2. HSE06 wasn't run in that cell, and its energies at those charges are given the same changes. A still larger cell might move a level by up to as much again, either way. Any other charge takes the change of the nearest one that was repeated.", "As the Fermi level rises through the gap, the defect's charge goes from +4 to +3, then +2, then +1, then 0, then −1, then −2. (+4/+3) lies 1.33 eV above the valence-band top and 4.15 eV below the conduction-band bottom. (+3/+2) lies 1.84 eV above the valence-band top and 3.64 eV below the conduction-band bottom. (+2/+1) lies 2.33 eV above the valence-band top and 3.15 eV below the conduction-band bottom. (+1/0) lies 4.27 eV above the valence-band top and 1.21 eV below the conduction-band bottom. (0/−1) lies 4.73 eV above the valence-band top and 0.75 eV below the conduction-band bottom. (−1/−2) lies 5.02 eV above the valence-band top and 0.46 eV below the conduction-band bottom.", "Counting from the valence-band top, the study from r²SCAN's energies, in HSE06's gap of 5.32 eV on r²SCAN's structure, has (+4/+3) at 1.46 eV; (+3/+2) at 1.91 eV; (+2/+1) at 2.35 eV; (+1/0) at 4.17 eV; (0/−1) at 4.59 eV; (−1/−2) at 4.87 eV.", "At a charge of +4, it has 6 O at 1.85 Å, where Al had 6 O at 1.91 Å. At a charge of +3, with one unpaired electron and 62% of the atoms' spin on one Re, it has 6 O at 1.85 to 1.91 Å, where Al had 6 O at 1.91 Å. At a charge of +2, with two unpaired electrons and 67% of the atoms' spin on one Re, it has 6 O at 1.91 to 1.97 Å, where Al had 6 O at 1.91 Å. At a charge of +1, with three unpaired electrons and 69% of the atoms' spin on one Re, it has 6 O at 1.98 Å, where Al had 6 O at 1.91 Å. At a charge of 0, with two unpaired electrons and 72% of the atoms' spin on one Re, it has 6 O at 2.02 Å, where Al had 6 O at 1.91 Å.", "The defect's own relaxation in HSE06 gained 0.14 eV at +4, 0.10 eV at +3, 0.08 eV at +2, 0.04 eV at +1, 0.01 eV at 0, 0.01 eV at −1 and 0.03 eV at −2.", "At a charge of +2 the defect can capture an electron from the conduction-band bottom, which frees 3.15 eV. The atoms then move, by 1.5 amu^½ Å in mass-weighted distance, and give 0.99 eV to phonons, so the emission peaks at 2.15 eV. Of that relaxation, 0.41 eV is the correction for the cell's size, mostly for the ions' polarisation beyond it. The motion and its forces are only those within the cell. By the forces that set off that motion, the phonons' mean energy is 91 meV, and so the Huang–Rhys factor is 11. That makes the band 0.71 eV wide at half its height in the cold, and 0.73 eV at 300 K. The two states' parabolas cross 1.2 eV up, which is the classical barrier to capture without light. Any error in HSE06's gap passes into these energies. Stiff modes rule the phonons' mean energy, so the Huang–Rhys factor is a lower bound. This isn't the light of a transition within Re's own d or f shells, which wasn't calculated. This hybrid's light, as it's calculated here, wasn't checked against measurement.", "Where Re has a partly filled d or f shell, its levels are less sure, since its starting structures and spins come from semilocal functionals, and a hybrid too can misplace such a shell. Much of the conduction-band bottom lies on La, whose 4f levels r²SCAN misplaces, so the defect's levels are less sure than usual.", "HSE06 often makes so wide a gap too narrow, by a few tenths of an eV or, in the widest, by over 2 eV, so levels may lie further from one edge or both than is given, and one just inside the true gap may be missed."], "on DD-RSH-CAM": ["Our DFT code then relaxed the perfect cell and seven of the defect's structures in DD-RSH-CAM, on the same lattice. The perfect cell's atoms moved by up to 0.02 Å, which gained 0.02 eV, and the defect's structures were given the same moves beforehand. The valence-band top and the gap of 6.42 eV are DD-RSH-CAM's by our DFT code for the crystal's own cell, whose atoms were relaxed likewise, but on a k-mesh and with its symmetry kept. That widened the gap by 0.10 eV. DD-RSH-CAM's share of exact exchange falls from 100% at short range to 23% at long range, which is the inverse of the crystal's electronic permittivity, and is half way between at 0.3 Å.", "At each structure's end our DFT code searched for a lower electronic state, with the net spin free. The atoms were held in that search, so it can miss a state that is lower only once they have moved. For the states that count it found none more than 0.03 eV lower.", "With r²SCAN, VASP also relaxed the states that are stable or nearly so in a larger supercell, of 200 atoms whose images lie 14.2 Å apart, and corrected them likewise. That changed their energies by +0.05 eV at +4, +0.05 eV at +3, +0.03 eV at +2, +0.01 eV at +1, −0.01 eV at 0, −0.06 eV at −1 and −0.16 eV at −2. DD-RSH-CAM wasn't run in that cell, and its energies at those charges are given the same changes. A still larger cell might move a level by up to as much again, either way. Any other charge takes the change of the nearest one that was repeated.", "As the Fermi level rises through the gap, the defect's charge goes from +4 to +3, then +2, then +1, then 0, then −1, then −2. (+4/+3) lies 1.80 eV above the valence-band top and 4.62 eV below the conduction-band bottom. (+3/+2) lies 2.27 eV above the valence-band top and 4.15 eV below the conduction-band bottom. (+2/+1) lies 2.76 eV above the valence-band top and 3.66 eV below the conduction-band bottom. (+1/0) lies 5.05 eV above the valence-band top and 1.37 eV below the conduction-band bottom. (0/−1) lies 5.54 eV above the valence-band top and 0.88 eV below the conduction-band bottom. (−1/−2) lies 5.87 eV above the valence-band top and 0.54 eV below the conduction-band bottom.", "Counting from the valence-band top, the study from r²SCAN's energies, in HSE06's gap of 5.3 eV, has (+4/+3) at 1.46 eV; (+3/+2) at 1.91 eV; (+2/+1) at 2.35 eV; (+1/0) at 4.17 eV; (0/−1) at 4.59 eV; (−1/−2) at 4.87 eV. That puts (+4/+3) 3.85 eV, (+3/+2) 3.41 eV, (+2/+1) 2.97 eV, (+1/0) 1.15 eV, (0/−1) 0.73 eV and (−1/−2) 0.45 eV below HSE06's conduction-band bottom.", "At a charge of +4, it has 6 O at 1.84 Å, where Al had 6 O at 1.90 Å. At a charge of +3, with one unpaired electron and 63% of the atoms' spin on one Re, it has 6 O at 1.83 to 1.91 Å, where Al had 6 O at 1.90 Å. At a charge of +2, with two unpaired electrons and 70% of the atoms' spin on one Re, it has 6 O at 1.91 to 1.97 Å, where Al had 6 O at 1.90 Å. At a charge of +1, with three unpaired electrons and 72% of the atoms' spin on one Re, it has 6 O at 1.98 Å, where Al had 6 O at 1.90 Å. At a charge of 0, with two unpaired electrons and 74% of the atoms' spin on one Re, it has 6 O at 2.03 Å, where Al had 6 O at 1.90 Å.", "The defect's own relaxation in DD-RSH-CAM gained 0.25 eV at +4, 0.15 eV at +3, 0.10 eV at +2, 0.05 eV at +1, 0.01 eV at 0, 0.02 eV at −1 and 0.06 eV at −2.", "At a charge of +2 the defect can capture an electron from the conduction-band bottom, which frees 3.66 eV. The atoms then move, by 1.4 amu^½ Å in mass-weighted distance, and give 1.07 eV to phonons, so the emission peaks at 2.60 eV. Of that relaxation, 0.42 eV is the correction for the cell's size, mostly for the ions' polarisation beyond it. The motion and its forces are only those within the cell. By the forces that set off that motion, the phonons' mean energy is 94 meV, and so the Huang–Rhys factor is 11. That makes the band 0.75 eV wide at half its height in the cold, and 0.77 eV at 300 K. The two states' parabolas cross 1.6 eV up, which is the classical barrier to capture without light. Any error in DD-RSH-CAM's gap passes into these energies. Stiff modes rule the phonons' mean energy, so the Huang–Rhys factor is a lower bound. This isn't the light of a transition within Re's own d or f shells, which wasn't calculated. This hybrid's light, as it's calculated here, wasn't checked against measurement.", "Where Re has a partly filled d or f shell, its levels are less sure, since its starting structures and spins come from semilocal functionals, and a hybrid too can misplace such a shell. Much of the conduction-band bottom lies on La, whose 4f levels r²SCAN misplaces, so the defect's levels are less sure than usual.", "In our tests on oxides of Zn, Cd or main-group metals, DD-RSH-CAM's gap was usually wider than the measured one, in nine of them by 0.7 eV on average. So this gap may be too wide, and levels may lie nearer one edge or both than is given."]}, "run_times": ["HSE06 single point, with a search for lower states, in our DFT code, 2 runs (80 atoms): 240 to 309 s each on 8 vCPUs (AMD EPYC).", "HSE06 relaxation, with a search for lower states, in our DFT code, 8 runs (80 atoms): 300 to 2,931 s each on 8 vCPUs (AMD EPYC, Intel Xeon).", "HSE06 band edges of the host in our DFT code (10 atoms): 9 s on 16 vCPUs (AMD EPYC).", "HSE06 relaxation of the host's own cell in our DFT code (10 atoms): 35 s on 8 vCPUs (Intel Xeon).", "HSE06 band edges of the host in our DFT code (10 atoms): 36 s on 8 vCPUs (Intel Xeon).", "DD-RSH-CAM single point, with a search for lower states, in our DFT code, 2 runs (80 atoms): 349 to 427 s each on 8 vCPUs (AMD EPYC).", "DD-RSH-CAM relaxation, with a search for lower states, in our DFT code, 8 runs (80 atoms): 354 to 4,559 s each on 8 vCPUs (AMD EPYC, Intel Xeon).", "DD-RSH-CAM band edges of the host in our DFT code (10 atoms): 19 s on 16 vCPUs (AMD EPYC).", "DD-RSH-CAM relaxation of the host's own cell in our DFT code (10 atoms): 54 s on 8 vCPUs (Intel Xeon).", "DD-RSH-CAM band edges of the host in our DFT code (10 atoms): 38 s on 8 vCPUs (AMD EPYC).", "HSE06 single point of a reference in our DFT code, 2 runs (1 to 2 atoms): 11 to 48 s each on 8 vCPUs (AMD EPYC).", "r²SCAN single point, with a search for lower states, in our DFT code, 8 runs (80 atoms): 42 to 406 s each on 8 vCPUs (AMD EPYC, Intel Xeon).", "r²SCAN single point of a reference in our DFT code, 2 runs (1 to 2 atoms): 3 to 6 s each on 8 vCPUs (AMD EPYC).", "G₀W₀ of the host in our DFT code (10 atoms): 23 s on 16 vCPUs (Intel Xeon).", "G₀W₀ of a doped supercell in our DFT code, 2 runs (80 atoms): 61 to 66 s each on 16 vCPUs (AMD EPYC)."]}